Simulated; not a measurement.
{"formula": "NaH3Se2O6", "space_group": "P2_1/c", "property": "lattice thermal conductivity", "of": {"temperature_K": 300}, "method": {"name": "harmonic phonons by finite displacements in r²SCAN", "program": "Our DFT code for the forces and phonopy 4.13 for the interpolation, with our own scripts for the force constants and sums", "known_error": "In our tests of r²SCAN, 11 of 136 crystals with a measured structure had an imaginary mode, and in 7 crystals whose lowest mode was at 20i to 73i cm⁻¹, VASP's lay within 9 cm⁻¹ of it."}, "notes": ["The remaining notes are on the crystal's structure and ground state.", "The gap in r²SCAN is typically 20 to 30% too narrow, by our tests."], "caution": "Some of these results are doubtful; see the notes after them.", "structure": {"cell": {"a": 4.338, "b": 6.266, "c": 11.144, "beta": 109.01}, "sites": [["Na", "2a", 0, 0, 0], ["H", "2c", 0, 0, 0.5], ["H", "4e", 0.1904, 0.0628, 0.8099], ["Se", "4e", 0.3067, 0.6378, 0.8476], ["O", "4e", 0.0264, 0.1835, 0.7946], ["O", "4e", 0.1108, 0.6485, 0.9588], ["O", "4e", 0.4555, 0.6161, 0.361]], "relaxed_in": "r²SCAN", "starting_structure": "a calculated one from the Materials Project"}, "values": {"conductivity_W_per_m_K": null}, "ground_state": {"method": "r²SCAN", "program": "our DFT code", "energy_above_hull_meV_per_atom": 28, "magnetic_order": "none"}, "notes_on_the_results": {"notes": ["No conductivity was calculated, since the Boltzmann equation needs every phonon to be real.", "There are imaginary modes at 8 of the 8 wavevectors that were calculated. The lowest calculated mode is 759i cm⁻¹ at Γ. It has 72% of its kinetic energy on H and 21% on O. H moves furthest. So the crystal would distort at 0 K, unless zero-point motion prevents it. Heat can make such a structure stable, which harmonic phonons can't show.", "The remaining notes are on the crystal's structure and ground state.", "The crystal lies 28 meV per atom above another structure of this formula, one from the Materials Project in space group Pc."]}, "run_times": {"this_property": ["Our DFT code, r²SCAN single point (24 atoms, 48 k-points): 18 s on 4 vCPUs (AMD EPYC).", "Our DFT code, r²SCAN single point, 171 runs: from 5 s (24 atoms, 48 k-points) to 29 s (48 atoms, 24 k-points) on 16 vCPUs (AMD EPYC), summing to 41 min.", "Our DFT code, r²SCAN DFPT permittivity and Born charges with their ground state (24 atoms, 36 k-points, further k-points of its own for the field's response): 13 s on 16 vCPUs (AMD EPYC).", "phonopy, phonon spectrum and thermal properties from given force constants (24 atoms): 8 s on 4 vCPUs (AMD EPYC).", "phonopy, phonon density of states from given force constants (24 atoms): 4 s on 4 vCPUs (AMD EPYC).", "Together these used 11 vCPU-hours."]}}